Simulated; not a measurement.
{"formula": "BaMnB2O5", "space_group": "P2_1/c", "property": "band gap and magnetic moments under pressure", "method": {"name": "r²SCAN+U (U = 1.7 eV on Mn), from cells of slightly less and more volume with the shape and atoms relaxed, at 0 K", "program": "dft", "known_error": "In our tests of r²SCAN on nine mostly stiff crystals without moments, the gap's dE/d ln V was on average 1.0 eV from the measured one and its dE/dP 7 meV per GPa, though a soft crystal's error per GPa can be many times that, and those tests say nothing of a magnet's slopes."}, "notes": ["The remaining notes are on the crystal's structure and ground state.", "In our tests on oxides of divalent Mn or Ni, the gap in r²SCAN with a U was mostly too narrow, by up to 1.8 eV.", "r²SCAN+U can choose the wrong magnetic order, or give one to a crystal that really has none."], "values": {"gap_slope_with_pressure_meV_per_GPa": 16.3, "gap_slope_with_log_volume_eV": -1.2, "least_direct_gap_slope_with_log_volume_eV": -1.26, "log_moment_slope_with_log_volume": 0.05, "hydrostatic_bulk_modulus_GPa": 73.7}, "structure": {"cell": {"a": 8.294, "b": 8.668, "c": 6.524, "beta": 92.74}, "sites": [["Ba", "4e", 0.1493, 0.0804, 0.224], ["Mn", "4e", 0.4681, 0.6882, 0.4702], ["B", "4e", 0.1792, 0.7171, 0.146], ["B", "4e", 0.2955, 0.0509, 0.6985], ["O", "4e", 0.0455, 0.7019, 0.594], ["O", "4e", 0.1737, 0.5538, 0.1233], ["O", "4e", 0.3232, 0.7183, 0.7188], ["O", "4e", 0.3305, 0.1693, 0.5724], ["O", "4e", 0.3608, 0.0299, 0.8906]], "relaxed_in": "r²SCAN+U (U = 1.7 eV on Mn)", "starting_structure": "a calculated one from the Materials Cloud three-dimensional crystals database, as copied in the data set Massive Atomic Diversity"}, "ground_state": {"method": "r²SCAN+U", "program": "dft", "energy_above_hull_meV_per_atom": 0, "band_gap_eV": 3.24, "magnetic_order": "antiferromagnetic"}, "notes_on_the_results": {"notes": ["With 2% less and more volume (steps of 0.02 in ln V), and the shape and atoms relaxed, in the same magnetic order, the pressure changes by +1.55 and −1.40 GPa, which is a bulk modulus of 73.7 GPa. Each 1% of volume changes a by 0.32%, b by 0.21% and c by 0.50%, and the angles too.", "The r²SCAN+U gap changes by +23 meV when squeezed and by −25 meV when stretched, so dE/d ln V is −1.20 eV and dE/dP is 16.3 meV per GPa.", "The least direct gap changes by +24 meV when squeezed and by −26 meV when stretched, so its dE/d ln V is −1.26 eV and its dE/dP is 17.2 meV per GPa.", "The integral of the spin density's size, which is 0.55 μB per atom, changes by −0.11% when squeezed and by +0.10% when stretched, so d ln m/d ln V is 0.05."]}, "run_times": {"this_property": ["r²SCAN+U relaxation in a fixed cell, 7 runs (36 atoms, 90 k-points, spin-polarised): from 78 s (3 steps) to 2.5 min (6 steps) on 16 vCPUs (AMD EPYC), summing to 14 min.", "r²SCAN+U single point with band energies, 3 runs (36 atoms, 90 k-points, bands at 77 k-points, spin-polarised): 74 to 86 s each on 16 vCPUs (AMD EPYC), summing to 3.9 min.", "Together these used 4.7 vCPU-hours."]}}